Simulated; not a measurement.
{"formula": "La2ZnSi", "space_group": "Fm-3m", "property": "plasma frequency and Fermi velocity", "method": {"name": "r²SCAN", "program": "The DFT code and BoltzTraP2 26.3.1", "known_error": "In our tests on 28 metals, its plasma frequencies missed the measured ones by 13% in the median and were mostly too high, most of all in the magnets Fe and FeSn, at 1.7 and 2.6 times the measured."}, "notes": ["BoltzTraP2 interpolated the bands from 73 irreducible k-points. The sums over the Fermi surface are at 300 K, without spin–orbit coupling. The plasma frequency is Drude's, unscreened. All electrons are taken to have one mean free path λ, which isn't calculated. Correlations that make electrons heavier are left out."], "values": {"plasma_frequency_eV": 3.89, "rms_fermi_velocity_1e5_m_per_s": 5.27, "resistivity_times_mean_free_path_1e-16_ohm_m2": 19.3}, "structure": {"cell": {"a": 7.446}, "sites": [["La", "8c", 0.25, 0.25, 0.25], ["Zn", "4a", 0, 0, 0], ["Si", "4b", 0.5, 0.5, 0.5]], "relaxed_in": "r²SCAN", "starting_structure": "a calculated one from the Alexandria database"}, "ground_state": {"method": "r²SCAN", "program": "dft", "energy_above_hull_meV_per_atom": 112, "magnetic_order": "none"}, "notes_on_the_results": {"notes": ["On their own k-mesh, these sums have 0.54 states per eV and atom at the Fermi level.", "The remaining notes are on the crystal's structure and ground state.", "Another structure of this formula, one from Alexandria in space group P2_1/m, lies 98 meV per atom below the crystal."]}, "run_times": {"this_property": ["r²SCAN single point with band energies, 3 runs (4 atoms, 432 k-points): from 7 s (bands at 35 k-points) to 24 s (bands at 320 k-points) on 4 vCPUs (Intel Xeon), summing to 39 s.", "BoltzTraP2, band interpolation and Boltzmann transport, 2 runs (4 atoms): 7 s (2 bands, 35 irreducible k-points) and 8 s (3 bands, 73 irreducible k-points) on 4 vCPUs (AMD EPYC).", "Together these used 3.6 vCPU-minutes."]}}